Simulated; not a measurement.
{"formula": "VCr5Rh6", "space_group": "Immm", "property": "electric field gradients and quadrupole couplings", "method": {"name": "r²SCAN", "program": "dft", "known_error": "In our tests on 74 crystals, none a known magnet or with a U, 83 quadrupole couplings lay typically 10% from the measured ones, but small ones can be far off, and in four salts with nearly degenerate d orbitals Fe's Mössbauer splittings were mostly 1.6 to 3 times too large."}, "notes": ["The gradients are for atoms at rest. Vzz is the tensor's principal value of largest size. A coupling is the size of eQVzz/h, for the isotope's tabulated quadrupole moment Q (Stone, IAEA, INDC(NDS)-0833, 2021). A site's number counts its element's sites in the structure's order.", "The gradients are those of the magnetic state, whose order, uneven filling of the orbitals or slight distortion can give a site a gradient or an asymmetry that the structure's symmetry forbids. Where it makes a site's atoms differ, the largest is given. An NQR line leaves out the hyperfine field of that order, which would split it.", "The remaining notes are on the crystal's structure and ground state.", "r²SCAN puts the magnetic metals Cr, Fe and Co too low in energy beside many of their compounds, so one that has been made can seem unstable, most of all where that element is among its competing phases.", "r²SCAN can give a metal moments that are too large, or that the real one lacks, and can choose the wrong order.", "r²SCAN's large moments on Cr made several metals' volumes over 5% too large in our tests."], "values": {"sites": {"V": {"Vzz_1e21_V_per_m2": 0.98, "asymmetry": 0.56, "Vzz_axis": "along c", "isotope": "51V", "quadrupole_coupling_size_MHz": 1.23, "highest_NQR_line_MHz": 0.256}, "Cr1": {"Vzz_1e21_V_per_m2": 0.96, "asymmetry": 0.63, "isotope": "53Cr", "quadrupole_coupling_size_MHz": 3.49, "highest_NQR_line_MHz": 1.85}, "Cr2": {"Vzz_1e21_V_per_m2": -0.47, "asymmetry": 0.61, "isotope": "53Cr", "quadrupole_coupling_size_MHz": 1.71, "highest_NQR_line_MHz": 0.905}, "Cr3": {"Vzz_1e21_V_per_m2": 0.69, "asymmetry": 0.34, "isotope": "53Cr", "quadrupole_coupling_size_MHz": 2.52, "highest_NQR_line_MHz": 1.28}, "Rh1": {"Vzz_1e21_V_per_m2": 2.87, "asymmetry": 0.63}, "Rh2": {"Vzz_1e21_V_per_m2": 4.47, "asymmetry": 0.05}}}, "structure": {"cell": {"a": 3.918, "b": 7.174, "c": 11.622}, "sites": [["V", "2a", 0, 0, 0], ["Cr", "2d", 0.5, 0, 0.5], ["Cr", "4i", 0, 0, 0.3437], ["Cr", "4j", 0.5, 0, 0.1815], ["Rh", "4h", 0, 0.2743, 0.5], ["Rh", "8l", 0, 0.2377, 0.166]], "relaxed_in": "r²SCAN", "starting_structure": "a calculated one from the Alexandria database"}, "ground_state": {"method": "r²SCAN", "program": "dft", "energy_above_hull_meV_per_atom": 15, "magnetic_order": "antiferromagnetic"}, "notes_on_the_results": {"notes": ["By Löwdin's projections, V's d orbitals hold 3.79 electrons, and dxy + dx²−y² − (dxz + dyz)/2 − dz² is 0.00, with z along the axis of Vzz. These counts move charge from anions to cations, so they compare only between sites with like neighbours, and to about 0.03 electron. A positive imbalance makes Vzz more positive, but uneven p orbitals, which aren't counted, often outweigh it.", "At Cr1, Cr2, Cr3, Rh1 and Rh2, a coarser mesh of k-points may change the gradient by up to a quarter, or by 0.04 × 10²¹ V/m² where it is small."]}, "run_times": {"this_property": ["r²SCAN single point with electric field gradients, 2 runs (24 atoms, spin-polarised): 84 s (270 k-points) and 2.6 min (576 k-points) on 16 vCPUs.", "r²SCAN single point (24 atoms, 270 k-points, spin-polarised): 96 s on 16 vCPUs (Intel Xeon).", "Together these used 90 vCPU-minutes."]}}